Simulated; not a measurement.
{"formula": "CaNiIn", "space_group": "C2/m", "property": "Bader charges", "method": {"name": "r²SCAN, with Bader's analysis of the density", "program": "our DFT code", "known_error": "In our tests on over 100 crystals, our DFT code's and VASP's mean charges of an element differed by 0.01 e in the median, and by about 0.3 e at most, in perchlorates, where our DFT code's match a calculation with all the electrons."}, "notes": ["A Bader charge is not an oxidation state: in a salt it's usually smaller, and in an alloy it also counts how the atoms share the space.", "Our own script averages the atoms' charges, and gives any maximum of the density on a bond between two like atoms of a non-metal or metalloid to those atoms.", "Electrons between the atoms, as in an electride, count as an atom's unless the density has a maximum there."], "values": {"mean_charges_e": {"Ca": 1.34, "Ni": -0.8, "In": -0.54}, "mean_basin_volumes_Å3": {"Ca": 14.9, "Ni": 20.1, "In": 30.5}}, "structure": {"cell": {"a": 12.283, "b": 4.163, "c": 5.249, "beta": 102.11}, "sites": [["Ca", "4i", 0.1267, 0, 0.3199], ["Ni", "4i", 0.2165, 0, 0.8897], ["In", "4i", 0.4118, 0, 0.2067]], "relaxed_in": "r²SCAN", "starting_structure": "a calculated one from the Alexandria database"}, "ground_state": {"method": "r²SCAN", "program": "our DFT code", "energy_above_hull_meV_per_atom": 22, "magnetic_order": "none"}, "run_times": {"this_property": ["Our DFT code, r²SCAN single point with Bader charges (6 atoms, 720 k-points): 40 s on 4 vCPUs (AMD EPYC)."]}}